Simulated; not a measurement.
{"formula": "Mg2FeRh5Si2", "space_group": "P4/mbm", "property": "magnetocrystalline anisotropy and orbital moments", "method": {"name": "r²SCAN with spin–orbit coupling, in the projected form, by second variation, summed by tetrahedra, without the spins' canting", "program": "dft", "known_error": "On 20 ferromagnetic metals in our tests, given their measured structures and orders, it had the measured easy direction for 16 and the anisotropy constant within a factor of two for 10, but another order can reverse its sign. r²SCAN has no unique form for spins that can tilt. On 60 random magnets with small cells, in the DFT code but with smearing, older PAW data and coarser k-meshes, the spin–orbit part in its multicollinear form, which we trust less, differed from the projected form's by a median of 21%, and had the other sign for 6."}, "notes": ["The anisotropy is for 0 K, and includes the dipolar energy. We haven't tested the orbital moments against measurements.", "An element's sites are numbered as they come in the structure.", "The remaining notes are on the crystal's structure and ground state.", "r²SCAN puts the magnetic metals Cr, Fe and Co too low in energy beside many of their compounds, so one that has been made can seem unstable, most of all where that element is among its competing phases.", "r²SCAN can give a metal moments that are too large, or that the real one lacks, and can choose the wrong order."], "caution": "Some of these results are doubtful; see the notes after them.", "values": {"anisotropy_constant_MJ_per_m3": -0.086, "anisotropy_energy_meV_per_magnetic_atom": -0.077, "easy_plane_at_right_angles_to": "c", "direction_is_clear_of_the_k_point_error": false, "spin_magnetisation_T": 0.36, "orbital_moments_μB": {"spins along c": {"Fe": 0.058, "Rh2": 0.016}, "spins along a": {"Fe": 0.053, "Rh2": 0.017}}}, "structure": {"cell": {"a": 9.531, "c": 3.188}, "sites": [["Mg", "4g", 0.1711, 0.6711, 0], ["Fe", "2a", 0, 0, 0], ["Rh", "2c", 0, 0.5, 0.5], ["Rh", "8j", 0.072, 0.2025, 0.5], ["Si", "4g", 0.3697, 0.8697, 0]], "relaxed_in": "r²SCAN", "starting_structure": "a calculated one from the Alexandria database"}, "ground_state": {"method": "r²SCAN", "program": "dft", "energy_above_hull_meV_per_atom": 74, "magnetic_order": "ferromagnetic"}, "notes_on_the_results": {"notes": ["Spin–orbit coupling is added to the collinear state by second variation. In r²SCAN the spin moments within atomic spheres are Fe 3.47, Rh1 0.07, Rh2 0.28 μB.", "The spins come out lying in the plane at right angles to c. Along c they cost 0.077 meV per magnetic atom more, so K = −0.086 MJ/m³, to within about 0.056 from the k-points and how they are summed. K is too near its error, so which direction is easier isn't settled.", "In meV per magnetic atom, the energy along a less that along c is made of −0.121 from spin–orbit coupling in second variation with smearing, −0.016 from removing the smearing and +0.060 from the dipolar fields between the atoms (without a sample's shape). Half the change in each element's spin–orbit energy is Mg −0.001, Fe +0.062, Rh −0.186, Si +0.001. That splits what two elements cause together equally between them, and would add up to the first part if second order were exact.", "Orbital moments are means over a site's atoms, projected on orthogonalised (Löwdin) atomic orbitals, in second variation, and positive where parallel to the atom's spin.", "The anisotropy field 2|K|/M would be 0.59 T, but no field, magnetic hardness or energy product is given as a value, since K's sign isn't settled.", "The dipolar part is summed over the spin density of the run without spin–orbit coupling. It leaves out each atom's field on itself, taking an atom to be all the points that lie nearest to it. With touching spheres as the atoms, it would be +0.058 meV per magnetic atom, in place of +0.060.", "In its projected form, r²SCAN sees the spin density only along the direction that is being tested, so a tilt of the spins away from that direction has no exchange field. Symmetry lets the spins cant when they lie along some of these directions. The projected form leaves out the energy of that canting, which can exceed the whole anisotropy, and reverse its sign.", "The finest k-mesh has 1,296 points. The directions' energies are summed on it by tetrahedra, which have no smearing but converge more slowly with the k-mesh. The density, the spin and orbital moments and the elements' shares have a Gaussian smearing of 0.1 eV. The PAW data and the cutoff, of 561 eV, are the defaults of the DFT code."]}, "run_times": {"this_property": ["r²SCAN single point (20 atoms, 162 k-points, spin-polarised): 1.7 min on 4 vCPUs (Intel Xeon).", "NumPy and SciPy, dipolar sum over the spin density: 28 s on 4 vCPUs (Intel Xeon).", "r²SCAN single point with force-theorem magnetic anisotropy, continued from the converged state (20 atoms, 162 k-points, 1,296-point k-mesh for the non-self-consistent bands, spin-polarised): 12 min on 4 vCPUs (Intel Xeon).", "Together these used 58 vCPU-minutes."]}}